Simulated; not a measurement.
{"formula": "CaLa3N", "space_group": "Pm-3m", "property": "plasma frequency and Fermi velocity", "method": {"name": "r²SCAN+rVV10", "program": "The DFT code and BoltzTraP2 26.3.1", "known_error": "In our tests on 28 metals, its plasma frequencies missed the measured ones by 13% in the median and were mostly too high, most of all in the magnets Fe and FeSn, at 1.7 and 2.6 times the measured."}, "notes": ["BoltzTraP2 interpolated the bands from 70 irreducible k-points. The sums over the Fermi surface are at 300 K, without spin–orbit coupling. The plasma frequency is Drude's, unscreened. All electrons are taken to have one mean free path λ, which isn't calculated. Correlations that make electrons heavier are left out."], "structure": {"cell": {"a": 5.271}, "sites": [["Ca", "1a", 0, 0, 0], ["La", "3c", 0, 0.5, 0.5], ["N", "1b", 0.5, 0.5, 0.5]], "relaxed_in": "r²SCAN+rVV10", "starting_structure": "a calculated one from the Alexandria database"}, "values": {"plasma_frequency_eV": 4.08, "rms_fermi_velocity_1e5_m_per_s": 4.07, "resistivity_times_mean_free_path_1e-16_ohm_m2": 12.9}, "ground_state": {"method": "r²SCAN+rVV10", "program": "dft", "energy_above_hull_meV_per_atom": 98, "magnetic_order": "none"}, "notes_on_the_results": {"notes": ["On their own k-mesh, these sums have 1.13 states per eV and atom at the Fermi level."]}, "run_times": {"this_property": ["r²SCAN+rVV10 single point with band energies, 2 runs (5 atoms, 500 k-points): 9 s (bands at 28 k-points) and 15 s (bands at 70 k-points) on 4 vCPUs (AMD EPYC).", "r²SCAN+rVV10 single point with band energies (5 atoms, 500 k-points, bands at 320 k-points): 6 s on 16 vCPUs (AMD EPYC).", "BoltzTraP2, band interpolation and Boltzmann transport, 2 runs (5 atoms, 5 bands): 3 s (28 irreducible k-points) and 3 s (70 irreducible k-points) on 4 vCPUs (Intel Xeon).", "Together these used 3.6 vCPU-minutes."]}}